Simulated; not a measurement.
{"formula": "NH4FeCl3", "space_group": "P1", "property": "magnetic ground state among collinear orders", "method": {"name": "r²SCAN+U+rVV10 (U = 2.5 eV on Fe)", "program": "dft", "known_error": "On oxides and halides with a U in our tests, it told rightly whether a magnet has a net moment or is an antiferromagnet in 158 of 184, missed measured ordered moments by 0.3 μB on average, and gave an order to 10 of 11 that really have none. Its competing phases and elements may have used any of our builds. Put on one zero, their energies agreed within 0.13 meV per atom in nine of ten, but about one magnetic run in fifty ended in another state."}, "notes": ["The moments are spins alone, and a site's is that within a sphere whose radius is about 0.4 of its atom's shortest bond.", "A label such as Fe1 counts that element's sites, in the structure's order.", "In our tests on five chlorides and bromides, the gap in r²SCAN with a U was up to 1.5 eV too narrow.", "With a U, an order of the d orbitals can distort a crystal far more than it really does."], "caution": "Some of these results are doubtful; see the notes after them.", "structure": {"cell": {"a": 6.003, "b": 6.937, "c": 6.94, "alpha": 60.82, "beta": 87.74, "gamma": 87.46}, "sites": [["N", "1a", 0, 0, 0], ["N", "1a", 0.4901, 0.3248, 0.3237], ["H", "1a", 0.1703, 0.9979, 0.982], ["H", "1a", 0.3677, 0.2325, 0.4324], ["H", "1a", 0.4678, 0.3361, 0.1717], ["H", "1a", 0.4871, 0.4799, 0.3094], ["H", "1a", 0.6417, 0.2474, 0.3822], ["H", "1a", 0.9367, 0.1361, 0.8641], ["H", "1a", 0.9425, 0.8576, 0.0105], ["H", "1a", 0.9587, 0.0079, 0.1417], ["Fe", "1a", 0.2196, 0.6602, 0.6626], ["Fe", "1a", 0.7195, 0.6625, 0.6608], ["Cl", "1a", 0.4412, 0.848, 0.7998], ["Cl", "1a", 0.4802, 0.332, 0.8479], ["Cl", "1a", 0.4883, 0.7978, 0.3353], ["Cl", "1a", 0.9487, 0.5296, 0.9854], ["Cl", "1a", 0.9578, 0.9948, 0.4738], ["Cl", "1a", 0.9966, 0.4769, 0.5206]], "relaxed_in": "r²SCAN+U+rVV10 (U = 2.5 eV on Fe)", "starting_structure": "a calculated one from the Open Quantum Materials Database"}, "values": {"magnetic_order": "antiferromagnetic", "kind_of_order_is_decided_in_this_method": true, "net_moment_μB_per_formula_unit": 0.0, "site_moments_μB": {"Fe1": [3.58, -3.58], "Fe2": [3.59, -3.59], "Cl1": [0.07, -0.07], "Cl4": [0.07, -0.07], "Cl2": [0.05, -0.05], "Cl6": [0.07, -0.07], "Cl3": [0.06, -0.06], "Cl5": [0.05, -0.05]}, "list_of_orders": [{"order": "the ground state's order (spins opposed in none of the Fe1–Fe2 pairs at 3.00 Å, all of the Fe1–Fe1 pairs at 6.94 Å and all of the Fe1–Fe2 pairs at 7.43 Å)", "energy_meV_per_magnetic_atom": -1.1}, {"order": "spins opposed in none of the Fe1–Fe2 pairs at 3.00 Å, half of the Fe1–Fe1 pairs at 6.94 Å and none of the Fe1–Fe2 pairs at 7.43 Å", "energy_meV_per_magnetic_atom": -1.0}, {"order": "spins opposed in none of the Fe1–Fe2 pairs at 3.00 Å, half of the Fe1–Fe1 pairs at 6.94 Å and all of the Fe1–Fe2 pairs at 7.43 Å", "energy_meV_per_magnetic_atom": -0.9}, {"order": "spins opposed in all of the Fe1–Fe2 pairs at 3.00 Å, half of the Fe1–Fe1 pairs at 6.94 Å and none of the Fe1–Fe2 pairs at 7.43 Å", "energy_meV_per_magnetic_atom": 0.0}, {"order": "parallel spins", "energy_meV_per_magnetic_atom": 0}]}, "ground_state": {"method": "r²SCAN+U+rVV10", "program": "dft", "energy_above_hull_meV_per_atom": 0}, "notes_on_the_results": {"notes": ["By their coarse meshes of k-points, the list's energies can be several meV off.", "The crystal's relaxation began in space group P6_3 with 18 atoms in the primitive cell, and didn't keep that symmetry.", "Spins are parallel out to 6.00 Å, and opposed in all of the Fe1–Fe1 pairs at 6.94 Å and in all of the Fe2–Fe2 pairs at 6.94 Å. The spins form alternating (011) layers, 6.0 Å apart.", "This is the lowest state found from 17 collinear starts. The list's distances and energies, per Fe, are from rougher runs with fewer k-points, on the structure relaxed from parallel spins. With the full k-points, and relaxed only where that promised a gain, this state lies 1.1 meV per Fe below parallel spins. Relaxing this order promised next to no gain, so its structure is the one to which the parallel start relaxed. The list leaves out further states, from −0.8 up.", "The electrons with a U may settle in several states, and this is the lowest that a search found in this cell. The orbitals with a U have less symmetry than the starting structure, and the atoms were free to follow. A run that starts from free atoms' orbitals, with high parallel spins, ends instead in another insulating state. That lies 4 meV per atom above the lowest state that a search of the orbitals finds, with both on a starting guess that a learned potential had relaxed and DFT hadn't."]}}